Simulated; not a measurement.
{"material": "amorphous Y₀.₆Ti₀.₄O₁.₇ on 4H-SiC", "family": "amorphous insulators on GaN and silicon carbide", "design": {"channel": "4H-SiC", "host": "Y", "guest": "Ti", "share": 0.4, "nitrogen": 0}, "what": "one cell of amorphous Y₀.₆Ti₀.₄O₁.₇", "formula": "Ti15Y22O63", "method": "Quenched from the melt with the learned potential PET-MAD, which also gave the vibrations, and relaxed with its cell in r²SCAN (our DFT code). The gap with vibrations is from one snapshot, so its difference from the gap at rest is noisy. A gap is at Γ. It passes over one filled level for every 20 anions, and up to as many empty ones that are spread over fewer than ten atoms. The optical permittivity is from r²SCAN in VASP.", "check_against_measurements": {"summary": "Barriers for holes were compared with 18 photoemission values from three groups, mostly of simple oxides on GaN. A change of insulator within one group's values was 0.63 eV off, against 1.03 eV for predicting no change, but among the metal oxides alone it was hardly better than predicting no change. Barriers for electrons failed the same check (1.6 eV off, no better than no change), and oxynitrides, the interface's own dipole and the other properties are unchecked.", "properties": {"barrier for holes": {"bar": "missed, with an error in a change of 0.63 eV, where 0.5 was allowed and predicting no change gives 1.03", "least_change_taken_as_resolved": "0.65 eV"}}, "failed": {"barrier for electrons": "an error in a change of 1.63 eV, against a bar of 0.50 and 1.60 for predicting no change"}}, "known_limit": "Against 12 measured cases on GaN and SiC, ten of this method's conduction edges were within about 0.8 eV, as often high as low. MgO's was about 3 eV too low, and that of an oxide of Al and Ti 1.5 eV too high. So a change in the barrier for electrons between insulators was no better than predicting none.", "caveats": ["By our own rule, a cell is partly crystallised if its cations' strongest Bragg peak is over half a perfect crystal's. Glassy ones have 0.15 to 0.4 of it, and some lie between.", "The hybrid's gaps of these glasses can miss those of real films by about 2 eV either way. Silica's is 9.9 eV against a measured 8.9 (Afanas'ev and Stesmans, 2000), and MgO's barriers on GaN are 2.3 eV for holes and 0.1 for electrons, against a measured 1.2 and 2.8 (Supardan and colleagues, 2019)."], "quench_ps": 13.8, "partly_crystallised": false, "density_g_cm3": 4.488, "optical_permittivity_zz": 4.181, "gap_ev": {"r2scan": 3.539, "hse06": 4.575, "dielectric_dependent_pbe0": 5.238, "dielectric_dependent_pbe0_with_vibrations": 5.171}, "cations": {"Ti": {"anions_around": 5.333, "median_bond_angstrom": 1.918}, "Y": {"anions_around": 6.818, "median_bond_angstrom": 2.315}}, "largest_force_left_ev_angstrom": 0.054, "structure_from_learned_potential": {"lattice_angstrom": [[11.073, 0.0, 0.0], [0.0, 11.073, 0.0], [0.0, 0.0, 11.073]], "sites_fractional": [["O", 0.9748, 0.7084, 0.2665], ["Ti", 0.6566, 0.4464, 0.7296], ["Y", 0.9896, 0.5449, 0.3904], ["O", 0.7797, 0.0254, 0.0956], ["Ti", 0.7931, 0.3753, 0.5107], ["O", 0.6223, 0.3922, 0.285], ["O", 0.5657, 0.8162, 0.6686], ["Ti", 0.1999, 0.2265, 0.278], ["O", 0.8365, 0.2067, 0.9196], ["Y", 0.8741, 0.5952, 0.8809], ["Y", 0.1946, 0.9402, 0.4507], ["O", 0.2258, 0.6259, 0.1493], ["O", 0.7832, 0.9388, 0.5725], ["O", 0.4846, 0.8547, 0.2018], ["O", 0.3714, 0.9778, 0.5527], ["Y", 0.3609, 0.7685, 0.6491], ["O", 0.9399, 0.4357, 0.2177], ["O", 0.1214, 0.0922, 0.0418], ["Y", 0.7195, 0.1117, 0.6705], ["O", 0.9894, 0.856, 0.0942], ["O", 0.5749, 0.1217, 0.5215], ["Ti", 0.0836, 0.9444, 0.9751], ["O", 0.0458, 0.3186, 0.9928], ["O", 0.1379, 0.1959, 0.8133], ["O", 0.7416, 0.4269, 0.895], ["O", 0.7049, 0.9522, 0.8061], ["O", 0.4345, 0.7418, 0.4632], ["O", 0.6845, 0.9889, 0.3339], ["O", 0.9553, 0.3849, 0.526], ["Y", 0.9285, 0.1706, 0.0961], ["Y", 0.1065, 0.4664, 0.1145], ["Y", 0.4431, 0.3965, 0.1952], ["O", 0.1499, 0.0749, 0.5963], ["O", 0.7643, 0.5734, 0.1138], ["O", 0.2178, 0.8647, 0.0595], ["O", 0.1594, 0.4277, 0.3039], ["Y", 0.6165, 0.1915, 0.3359], ["O", 0.0404, 0.193, 0.2692], ["Y", 0.604, 0.704, 0.0705], ["O", 0.9328, 0.7544, 0.7542], ["O", 0.9972, 0.9757, 0.4422], ["O", 0.6096, 0.2009, 0.8449], ["O", 0.7232, 0.5909, 0.7407], ["Y", 0.9582, 0.297, 0.7882], ["Ti", 0.4525, 0.2518, 0.8799], ["O", 0.6027, 0.9031, 0.0043], ["Y", 0.3672, 0.7007, 0.2839], ["Y", 0.3815, 0.1885, 0.5262], ["Ti", 0.6344, 0.9589, 0.1772], ["O", 0.002, 0.4931, 0.7779], ["Y", 0.5914, 0.5727, 0.4076], ["Y", 0.8513, 0.8512, 0.3871], ["O", 0.79, 0.5014, 0.3834], ["Ti", 0.7773, 0.4405, 0.2131], ["O", 0.4028, 0.2008, 0.7272], ["O", 0.685, 0.7428, 0.4508], ["Y", 0.3565, 0.0065, 0.1227], ["Y", 0.0734, 0.6463, 0.661], ["O", 0.2004, 0.8116, 0.2964], ["O", 0.7925, 0.2323, 0.4371], ["O", 0.7478, 0.7999, 0.2011], ["O", 0.424, 0.2607, 0.3435], ["Y", 0.5624, 0.9074, 0.4854], ["Ti", 0.3371, 0.4487, 0.7466], ["O", 0.1708, 0.8157, 0.6069], ["O", 0.141, 0.9258, 0.8267], ["Ti", 0.1913, 0.2367, 0.9584], ["O", 0.1589, 0.5591, 0.5008], ["Y", 0.2766, 0.0478, 0.7491], ["Ti", 0.7833, 0.9324, 0.951], ["O", 0.4979, 0.43, 0.784], ["Ti", 0.2527, 0.4411, 0.4438], ["Ti", 0.5481, 0.855, 0.8377], ["Ti", 0.6985, 0.2884, 0.9674], ["O", 0.2958, 0.3655, 0.89], ["O", 0.3844, 0.5115, 0.3743], ["O", 0.9991, 0.6247, 0.0411], ["O", 0.9285, 0.6942, 0.5163], ["Ti", 0.8787, 0.7208, 0.1277], ["O", 0.7946, 0.7644, 0.9713], ["O", 0.6322, 0.4548, 0.5599], ["Y", 0.7651, 0.7526, 0.6384], ["O", 0.918, 0.1368, 0.6637], ["O", 0.1997, 0.2586, 0.4448], ["O", 0.3489, 0.1344, 0.9527], ["O", 0.3953, 0.9001, 0.8111], ["Ti", 0.1292, 0.76, 0.1598], ["O", 0.7643, 0.2887, 0.1309], ["O", 0.7686, 0.324, 0.6791], ["O", 0.5297, 0.3246, 0.0217], ["O", 0.2818, 0.5999, 0.731], ["Y", 0.9959, 0.9499, 0.6821], ["O", 0.509, 0.5919, 0.197], ["O", 0.3234, 0.3863, 0.5957], ["Y", 0.0044, 0.1767, 0.481], ["O", 0.2557, 0.3016, 0.1312], ["O", 0.5378, 0.0909, 0.1722], ["O", 0.5328, 0.7049, 0.8898], ["O", 0.2646, 0.0706, 0.2851], ["O", 0.9323, 0.9849, 0.8996]]}, "structure_after_r2scan": {"lattice_angstrom": [[11.028, 0.009, -0.13], [0.009, 11.01, 0.013], [-0.13, 0.013, 11.222]], "sites_fractional": [["O", 0.9737, 0.7126, 0.2692], ["Ti", 0.6592, 0.4465, 0.7284], ["Y", 0.9915, 0.5474, 0.3905], ["O", 0.7656, 0.034, 0.1008], ["Ti", 0.7965, 0.3774, 0.5133], ["O", 0.6253, 0.3859, 0.282], ["O", 0.568, 0.8147, 0.6684], ["Ti", 0.1957, 0.2288, 0.2793], ["O", 0.8342, 0.212, 0.9121], ["Y", 0.8767, 0.601, 0.879], ["Y", 0.1964, 0.938, 0.4467], ["O", 0.2233, 0.6216, 0.1531], ["O", 0.7864, 0.9374, 0.5754], ["O", 0.4801, 0.8537, 0.1952], ["O", 0.3727, 0.9719, 0.5502], ["Y", 0.3631, 0.7651, 0.6424], ["O", 0.942, 0.4429, 0.2227], ["O", 0.135, 0.0879, 0.0457], ["Y", 0.7243, 0.1128, 0.6744], ["O", 0.9917, 0.8533, 0.0958], ["O", 0.5754, 0.1202, 0.5278], ["Ti", 0.0829, 0.9435, 0.9754], ["O", 0.0483, 0.3151, 0.9914], ["O", 0.1393, 0.194, 0.8159], ["O", 0.7405, 0.4341, 0.894], ["O", 0.7036, 0.9566, 0.8105], ["O", 0.4355, 0.7424, 0.4596], ["O", 0.6783, 0.987, 0.3357], ["O", 0.96, 0.3877, 0.5289], ["Y", 0.9289, 0.1608, 0.0841], ["Y", 0.1039, 0.4633, 0.1158], ["Y", 0.4435, 0.3917, 0.1946], ["O", 0.1573, 0.0787, 0.5894], ["O", 0.7605, 0.5753, 0.1203], ["O", 0.2174, 0.8581, 0.0548], ["O", 0.1628, 0.4264, 0.3028], ["Y", 0.6133, 0.1894, 0.3455], ["O", 0.0372, 0.1934, 0.2655], ["Y", 0.6007, 0.7054, 0.0725], ["O", 0.9347, 0.7539, 0.7522], ["O", 0.9967, 0.9742, 0.4464], ["O", 0.6113, 0.2067, 0.8409], ["O", 0.7251, 0.592, 0.7387], ["Y", 0.9622, 0.2969, 0.789], ["Ti", 0.4531, 0.2475, 0.8797], ["O", 0.599, 0.9052, 0.004], ["Y", 0.3679, 0.6997, 0.2811], ["Y", 0.376, 0.1841, 0.5293], ["Ti", 0.6248, 0.9629, 0.1782], ["O", 0.0035, 0.4951, 0.7795], ["Y", 0.5938, 0.5696, 0.4033], ["Y", 0.8468, 0.8507, 0.3846], ["O", 0.7912, 0.4994, 0.3846], ["Ti", 0.7788, 0.4382, 0.2132], ["O", 0.3992, 0.1952, 0.7286], ["O", 0.6855, 0.7422, 0.4488], ["Y", 0.3437, 0.0098, 0.1269], ["Y", 0.0757, 0.6425, 0.6605], ["O", 0.2041, 0.8163, 0.2904], ["O", 0.7937, 0.2335, 0.4419], ["O", 0.747, 0.8034, 0.1988], ["O", 0.424, 0.2622, 0.3506], ["Y", 0.5619, 0.9078, 0.4885], ["Ti", 0.3373, 0.4454, 0.7449], ["O", 0.1701, 0.8172, 0.607], ["O", 0.1231, 0.9321, 0.8239], ["Ti", 0.1957, 0.2351, 0.9595], ["O", 0.1643, 0.5625, 0.4976], ["Y", 0.2712, 0.043, 0.7508], ["Ti", 0.7742, 0.9366, 0.9588], ["O", 0.4992, 0.4299, 0.7779], ["Ti", 0.2574, 0.4418, 0.4421], ["Ti", 0.5484, 0.8534, 0.8351], ["Ti", 0.6993, 0.2945, 0.965], ["O", 0.2997, 0.3616, 0.8879], ["O", 0.3891, 0.5109, 0.3736], ["O", 0.9956, 0.6228, 0.0447], ["O", 0.9306, 0.6961, 0.5163], ["Ti", 0.8766, 0.7198, 0.1302], ["O", 0.7956, 0.768, 0.9738], ["O", 0.6358, 0.4567, 0.5587], ["Y", 0.7663, 0.7485, 0.6336], ["O", 0.9239, 0.1354, 0.6622], ["O", 0.197, 0.2614, 0.4438], ["O", 0.3522, 0.1304, 0.9529], ["O", 0.3922, 0.8917, 0.8044], ["Ti", 0.1282, 0.7586, 0.158], ["O", 0.7742, 0.2941, 0.1225], ["O", 0.7736, 0.3259, 0.6799], ["O", 0.5305, 0.323, 0.0196], ["O", 0.2832, 0.5978, 0.7286], ["Y", 0.9954, 0.9433, 0.6595], ["O", 0.5078, 0.589, 0.1953], ["O", 0.3222, 0.3841, 0.5952], ["Y", 0.007, 0.1802, 0.4812], ["O", 0.2567, 0.299, 0.1327], ["O", 0.5263, 0.0938, 0.1796], ["O", 0.5398, 0.7038, 0.8887], ["O", 0.2619, 0.0721, 0.2924], ["O", 0.9267, 0.0033, 0.9365]]}, "run_times": ["r²SCAN and HSE06 on the channel's crystal in our DFT code (8 atoms): 8 s on 16 vCPUs (Intel Xeon).", "melt, quench and vibrations of the glass with PET-MAD, 6 runs (100 atoms): 2,021 to 2,573 s each on 4 vCPUs (AMD EPYC).", "r²SCAN relaxation of the glass in our DFT code, 6 runs (100 atoms): 117 to 569 s each on 16 vCPUs (AMD EPYC, Intel Xeon).", "levels of the glass in our DFT code, once with HSE06 and twice with dielectric-dependent PBE0, 6 runs (100 atoms): 233 to 410 s each on 16 vCPUs (AMD EPYC, Intel Xeon).", "melt and quench of the insulator on the channel with PET-MAD, 10 runs (269 atoms): 490 to 1,411 s each on 16 vCPUs (AMD EPYC, Intel Xeon).", "r²SCAN relaxation of the stack in our DFT code, 10 runs (365 atoms): 255 to 1,136 s each on 16 vCPUs (Intel Xeon)."]}